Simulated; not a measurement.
{"formula": "BaAu2GeSe2S2", "space_group": "C2", "property": "Mössbauer parameters", "of": {"nucleus": "197Au"}, "method": {"name": "r²SCAN+rVV10", "program": "dft", "known_error": "Those of linear gold(I) were 11 to 38% too small, and those of square-planar gold(III) up to 1.9 mm/s off, most of all where the measured one is near zero."}, "notes": ["Spin–orbit coupling is left out, which can move the gradients at and beside Au. In our tests it moved some heavy elements' by next to nothing, and Bi's in Bi₂Se₃ by over half."], "caution": "The crystal's structure or ground state is in some doubt; see the notes after the results.", "values": {"sites": {"Au": {"isomer_shift_mm_per_s": null, "quadrupole_splitting_mm_per_s": -4.52, "Vzz_1e21_V_per_m2": -42.6, "asymmetry": 0.06, "Vzz_axis": "along its bonds to S and Se"}}}, "structure": {"cell": {"a": 11.365, "b": 6.527, "c": 7.835, "beta": 134.06}, "sites": [["Ba", "2a", 0, 0, 0], ["Au", "4c", 0.1785, 0.01, 0.669], ["Ge", "2b", 0, 0.4956, 0.5], ["Se", "4c", 0.1701, 0.7068, 0.8442], ["S", "4c", 0.1604, 0.3089, 0.489]], "relaxed_in": "r²SCAN+rVV10", "starting_structure": "a calculated one from the Open Quantum Materials Database"}, "ground_state": {"method": "r²SCAN+rVV10", "program": "dft", "energy_above_hull_meV_per_atom": 31, "magnetic_order": "none"}, "notes_on_the_results": {"notes": ["The parameters are for atoms at rest. Velocities are for the γ ray of 77.3 keV. The splitting has the sign of eQVzz, for the ground level's tabulated quadrupole moment Q of +547 mb (Stone, IAEA, INDC(NDS)-0833, 2021).", "At Au the isomer shift comes out as +1.62 mm/s.", "By Löwdin's projections in the DFT code, Au's d orbitals hold 9.71 electrons, and dxy + dx²−y² − (dxz + dyz)/2 − dz² is +0.19, with z along the axis of Vzz. These counts move charge from anions to cations, so they compare only between sites with like neighbours, and to about 0.03 electron. A positive imbalance makes Vzz more positive, but uneven p orbitals, which aren't counted, often outweigh it.", "The isomer shift is against a source in Pt, from the density at the nucleus by a straight line that is fitted to the measured shifts of 12 sites. It misses those by nearly a fifth of their range, so the shift isn't given as a value.", "The remaining notes are on the crystal's structure and ground state.", "At its size, the gap in r²SCAN+rVV10 is typically 20 to 40% too narrow, by our tests, and can be under half the real one."]}, "run_times": {"this_property": ["r²SCAN+rVV10 single point with electric field gradients (8 atoms, 192 k-points): 15 s on 4 vCPUs (Intel Xeon).", "r²SCAN+rVV10 single point (8 atoms, 192 k-points): 57 s on 4 vCPUs (AMD EPYC).", "Together these used 4.8 vCPU-minutes."]}}